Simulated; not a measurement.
{"formula": "Zr2TlC", "space_group": "P6_3/mmc", "property": "electric field gradients and quadrupole couplings", "method": {"name": "r²SCAN", "program": "dft", "known_error": "In our tests on 74 crystals, 83 quadrupole couplings of various elements lay typically 10% from the measured ones, and within 25% four times in five, though small ones can be far off."}, "notes": ["The gradients are for atoms at rest. Vzz is the tensor's principal value of largest size. A coupling is the size of eQVzz/h, for the isotope's tabulated quadrupole moment Q (Stone, IAEA, INDC(NDS)-0833, 2021).", "Spin–orbit coupling is left out, which can move the gradients at and beside Tl. In our tests it moved some heavy elements' by next to nothing, and Bi's in Bi₂Se₃ by over half.", "We haven't compared a gradient at Tl with measurement, so the known error doesn't cover it."], "caution": "Some of these results are doubtful; see the notes after them.", "structure": {"cell": {"a": 3.38, "c": 14.995}, "sites": [["Zr", "4f", "1/3", "2/3", 0.5819], ["Tl", "2c", "1/3", "2/3", 0.25], ["C", "2a", 0, 0, 0]], "relaxed_in": "r²SCAN", "starting_structure": "a calculated one from the Materials Project"}, "values": {"sites": {"Zr": {"Vzz_1e21_V_per_m2": 4.62, "asymmetry": 0.0, "Vzz_axis": "along c", "isotope": "91Zr", "quadrupole_coupling_size_MHz": 19.7, "highest_NQR_line_MHz": 5.9}, "Tl": {"Vzz_1e21_V_per_m2": -65.9, "asymmetry": 0.0}, "C": {"Vzz_1e21_V_per_m2": 0.17, "asymmetry": 0.0}}}, "ground_state": {"method": "r²SCAN", "program": "dft", "energy_above_hull_meV_per_atom": 0, "magnetic_order": "none"}, "notes_on_the_results": {"notes": ["At Tl and C, a coarser mesh of k-points may change the gradient by up to a quarter, or by 0.04 × 10²¹ V/m² where it is small."]}, "run_times": {"this_property": ["r²SCAN single point with electric field gradients (8 atoms, 3,456 k-points): 9 s on 16 vCPUs (AMD EPYC).", "r²SCAN single point with electric field gradients (8 atoms, 1,805 k-points): 13 s on 4 vCPUs (AMD EPYC).", "Together these used 3.3 vCPU-minutes."]}}